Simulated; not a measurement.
{"subject": "Diffusion of one Co adatom on Cu(111) with Ag in a quarter of its top layer", "series": ["Adatoms on Cu(111) with Ag in a quarter of its top layer, in which the adatom changes", "Co adatoms on Cu(111), with a solute in a quarter of its top layer, in which the solute changes"], "substrate": "The cell has Ag₄Cu₆₀ and one adatom, in 10.07 × 10.07 Å at 60°, and is 21.7 Å high. It was cut from the fcc crystal (a = 3.561 Å in r²SCAN+rVV10), with close-packed rows along x, and its lowest 32 atoms are held. The added element's arrangement is a chosen model, p(2×2), and wasn't compared with others, such as mixed, clustered or misfitted ones. The clean slab was relaxed in each semilocal method, also from one random shake, which found nothing lower by over 0.02 eV. No other reconstruction was tried, whatever the real face does.", "method": {"r²SCAN+rVV10": "Plane-wave PAW in the DFT code, with a cutoff of 510 eV (the middle of a smooth one), 3 × 3 k-points centred on Γ, Gaussian smearing of 0.15 eV extrapolated to zero, and a dipole correction. Spin is collinear, with a free moment. Each site and saddle is converged to 0.03 eV/Å on DFT's own forces, and each saddle's DFT curvature along its path is negative or nearly zero, unless a doubt says otherwise. Forces had an SCF tolerance of 1e-6 eV an atom, which is looser than the default. Each energy had the default, and the program's search for lower electronic states.", "PBEsol": "Converged in the same way at its own lattice constant (+0.1%), with a cutoff of 420 eV. Its points began at r²SCAN+rVV10's, and it had no search of its own for other sites or paths.", "RPBE": "Converged in the same way at its own lattice constant (+3.2%), with a cutoff of 420 eV. Its points began at r²SCAN+rVV10's, and it had no search of its own for other sites or paths.", "search": "The learned potential PET-OMat-S v1.0.0, corrected to this case's 23 r²SCAN+rVV10 points, proposed the structures. From 10 unlike places it found 2 sites and traced 1 path between sites, and 5 exchanges with one surface atom, of which DFT followed the lowest if it came within about 0.6 eV of the hops. Every energy here is DFT's, but which sites a saddle joins, and the stability of each point in other directions, rest on that corrected potential. An exchange that DFT didn't follow can still end far below the adatom's lowest site.", "left_out": "The energies have no zero-point or thermal part, and no spin–orbit coupling. The cell is neutral, and the surface has no defects but those named."}, "known_errors": ["No measurement on a strained, capped, alloyed or partly covered metal was compared. Against 87 measured barriers on flat faces, mostly of metals, r²SCAN+rVV10's median error is 26% (0.08 eV), more often too high than too low, which misses our mark of 20%. Between cases that share an adatom or a substrate and differ by over 0.1 eV, it has the right order in 169 of 186 pairs, with a mean error of 47% of the mean difference. The measurements have errors too, and those of different laboratories sometimes differ severalfold. On the 67 that all three have, the median errors are 25% in r²SCAN+rVV10, 26% in PBEsol and 19% in RPBE.", "Against 26 measured adsorption energies of metal atoms, nearly all on metals, r²SCAN+rVV10's median error is 26% (0.53 eV; always guessing the measured median gives 15%), and it binds too strongly in 21. That misses our mark of 10%.", "A harder search from other starts, begun on another potential, was made for 24 random cases of this sort. It changed none of 31 barriers by over 0.03 eV, and 2 more had a value in only one of the searches. Rearranged structures are only met by chance, and it met one over 0.1 eV below the usual search's lowest in 1 of those cases. In one its lowest site was 1.6 eV (20%) higher.", "In 15 random cases on flat metals, two more layers with a finer k-mesh and more vacuum changed barriers by a mean of 0.01 eV (2% of their mean size) and at most 0.03 eV, and adsorption energies by a mean of 0.04 eV (1% or less of their mean size) and at most 0.14 eV. In 1 case the larger cell gave no barrier. In one more the two cells' lowest sites were unlike structures, 2.8 eV apart.", "In 11 random cases on flat metals, a wider cell changed barriers by a mean of 0.01 eV (3% of their mean size) and at most 0.07 eV, and adsorption energies by a mean of 0.04 eV (1% of their mean size) and at most 0.11 eV. In one more the two cells' lowest sites were unlike structures, 1.1 eV apart."], "meanings": "An adsorption energy is from the clean slab and the free atom, and is negative where the atom binds. A barrier for hopping is the highest saddle on the lowest route that was found from the adatom's lowest site to a copy of it, less that site's energy. A structure counts as rearranged, and not as a site, if an atom of the slab has left its place, or if the adatom lies over 2 Å below where it would touch the slab from above (by covalent radii).", "energies_eV": {"barrier for hopping, in the easiest direction": {"r²SCAN+rVV10": 0.46, "PBEsol": 0.523, "RPBE": 0.433}, "adsorption energy": {"r²SCAN+rVV10": -3.316, "PBEsol": -3.48, "RPBE": -2.54}}, "agreement_between_methods": ["The barrier for hopping spans 0.090 eV among these 3 methods, or 19% of their mean size.", "The adsorption energy spans 0.940 eV among these 3 methods, or 30% of their mean size.", "They agree on the sign of each energy that more than one of them gives."], "rates_per_second": {"about": "At 25, 100, 250 and 400 °C, for crossing one copy of that saddle from the site that its barrier counts from, by transition-state theory with no tunnelling or recrossing. Every method takes r²SCAN+rVV10's prefactors, which treat the adatom alone, on a held slab, as a quantum harmonic oscillator. The prefactors haven't been checked against measurements, and an error of 0.1 eV in a barrier changes a rate 49-fold at 25 °C and 5.6-fold at 400 °C.", "hopping, in the easiest direction": {"prefactor": "4.3e12, 4.2e12, 4.2e12, 4.2e12 (from vibrations of 2.8, 2.8 and 6.0 THz at the site, and 1.8 and 6.4 THz across the saddle)", "r²SCAN+rVV10": "7.1e4, 2.6e6, 1.6e8, 1.5e9", "PBEsol": "6.1e3, 3.7e5, 3.9e7, 5.1e8", "RPBE": "2.0e5, 6.0e6, 2.9e8, 2.4e9", "fastest_over_slowest": "33, 16, 7.4, 4.7"}}, "routes_in_r²SCAN+rVV10": {"barrier for hopping, in the easiest direction": "Routes of this height span the whole plane. On the corrected potential one of them has 2 moves, of 2.9 and 2.9 Å, and advances by (5.0, 0.0) Å."}, "sites_and_saddles_in_r²SCAN+rVV10": {"lowest site": {"place": "an fcc hollow (above no atom of the second layer)", "nearest_neighbours_A": "3 Cu at 2.38", "height_over_the_clean_slab's_outermost_atom_A": 1.4, "most_displaced_atom_of_the_slab": "Ag, by 0.14 Å", "adatom's_Bader_charge_e": 0.2, "adatom's_Hirshfeld_moment_muB": 2.08, "cell's_moment_muB": 2.09, "change_in_the_work_function_eV": -0.47, "atoms_around_the_adatom_A": "Co 0.00 0.00 0.00; Cu 1.29 -0.75 -1.85; Cu 0.00 1.50 -1.85; Cu -1.30 -0.75 -1.85; Ag 2.50 1.44 -1.27; Ag 0.00 -2.89 -1.28; Ag -2.50 1.44 -1.28; Cu 1.26 0.73 -3.84; Cu 0.00 -1.46 -3.84; Cu -1.27 0.73 -3.84"}, "saddle of the hop": {"energy_over_the_lowest_site_eV": 0.46, "place": "the site atop an atom", "nearest_neighbours_A": "1 Cu at 2.22, 1 Ag at 2.74", "height_over_the_clean_slab's_outermost_atom_A": 1.55, "most_displaced_atom_of_the_slab": "Cu, by 0.26 Å", "adatom's_Bader_charge_e": 0.24, "adatom's_Hirshfeld_moment_muB": 2.11, "cell's_moment_muB": 2.09, "change_in_the_work_function_eV": -0.51, "adatom's_rough_share_of_the_motion_along_the_path": 0.93, "atoms_around_the_adatom_A": "Co 0.00 0.00 0.00; Cu -0.09 -0.16 -2.22; Ag 1.19 2.05 -1.39; Ag -1.31 -2.27 -1.30; Cu -1.30 2.01 -1.89; Cu 2.40 -0.13 -1.89; Cu -2.58 -0.15 -1.93; Cu 1.17 -2.31 -1.93"}, "other site 1": {"energy_over_the_lowest_site_eV": 0.01, "place": "an hcp hollow (above an atom of the second layer)", "nearest_neighbours_A": "3 Cu at 2.38", "height_over_the_clean_slab's_outermost_atom_A": 1.41, "most_displaced_atom_of_the_slab": "Ag, by 0.14 Å", "adatom's_Bader_charge_e": 0.21, "adatom's_Hirshfeld_moment_muB": 2.08, "cell's_moment_muB": 2.1, "change_in_the_work_function_eV": -0.48, "atoms_around_the_adatom_A": "Co 0.00 0.00 0.00; Cu -1.29 0.75 -1.85; Cu 0.00 -1.50 -1.85; Cu 1.30 0.75 -1.85; Ag -2.50 -1.44 -1.27; Ag 0.00 2.89 -1.27; Ag 2.50 -1.44 -1.27; Cu 0.00 0.00 -3.86"}}, "clean_surface": {"work_function_eV": {"r²SCAN+rVV10": 4.86, "PBEsol": 4.89, "RPBE": 4.55}, "top_layer's_d_band_centre_from_the_Fermi_level_eV": {"r²SCAN+rVV10": {"Ag": -4.68, "Cu": -2.69}}}, "free_atom": {"moment_muB": {"r²SCAN+rVV10": 3.0, "PBEsol": 3.0, "RPBE": 3.0}}, "run_times": ["r²SCAN+rVV10 relaxation of a bulk metal in the DFT code (1 atoms): 8 s on 8 vCPUs (AMD EPYC).", "r²SCAN+rVV10 relaxation of a clean slab (64 atoms): 363 s on 16 vCPUs (AMD EPYC).", "search for sites and paths on the learned potential PET-OMat-S v1.0.0 (65 atoms): 235 s on 8 vCPUs (AMD EPYC).", "r²SCAN+rVV10 single points that steer the search in the DFT code, 10 runs (65 atoms): 425 to 1,872 s each on 16 vCPUs (AMD EPYC, Intel Xeon).", "search for sites and paths on the learned potential PET-OMat-S v1.0.0, corrected to the DFT points so far, 3 runs (65 atoms): 202 to 277 s each on 8 vCPUs (AMD EPYC).", "r²SCAN+rVV10 points that settle a minimum, and its search for lower states, in the DFT code, 2 runs (65 atoms): 521 to 596 s each on 16 vCPUs (AMD EPYC, Intel Xeon).", "r²SCAN+rVV10 points that settle a saddle, and its search for lower states, in the DFT code (65 atoms): 3,027 s on 16 vCPUs (Intel Xeon).", "r²SCAN+rVV10 single point of a clean slab, with the search for lower states, in the DFT code (64 atoms): 530 s on 16 vCPUs (Intel Xeon 6975P-C).", "r²SCAN+rVV10 states of a free atom in the DFT code (1 atoms): 152 s on 8 vCPUs (AMD EPYC).", "r²SCAN+rVV10 single points for the adatom's vibrations in the DFT code, 2 runs (65 atoms): 716 to 1,456 s each on 16 vCPUs (AMD EPYC, AMD EPYC 9755).", "PBEsol relaxation of a bulk metal in the DFT code (1 atoms): 7 s on 8 vCPUs (AMD EPYC).", "PBEsol relaxation of a clean slab, 2 runs (64 atoms): 40 to 291 s each on 16 vCPUs (AMD EPYC).", "PBEsol single point of a clean slab, with the search for lower states, in the DFT code (64 atoms): 227 s on 16 vCPUs (AMD EPYC).", "PBEsol states of a free atom in the DFT code (1 atoms): 26 s on 8 vCPUs (AMD EPYC).", "PBEsol points that settle a minimum, and its search for lower states, in the DFT code, 2 runs (65 atoms): 291 to 331 s each on 16 vCPUs (AMD EPYC, Intel Xeon).", "PBEsol points that settle a saddle, and its search for lower states, in the DFT code (65 atoms): 984 s on 16 vCPUs (Intel Xeon).", "RPBE relaxation of a bulk metal in the DFT code (1 atoms): 6 s on 8 vCPUs (AMD EPYC).", "RPBE relaxation of a clean slab, 2 runs (64 atoms): 32 to 287 s each on 16 vCPUs (AMD EPYC).", "RPBE single point of a clean slab, with the search for lower states, in the DFT code (64 atoms): 272 s on 16 vCPUs (AMD EPYC).", "RPBE states of a free atom in the DFT code (1 atoms): 30 s on 8 vCPUs (AMD EPYC).", "RPBE points that settle a minimum, and its search for lower states, in the DFT code, 2 runs (65 atoms): 421 to 518 s each on 16 vCPUs (Intel Xeon).", "RPBE points that settle a saddle, and its search for lower states, in the DFT code (65 atoms): 1,246 s on 16 vCPUs (Intel Xeon)."]}